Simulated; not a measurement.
{"formula": "GeSi3", "space_group": "P-4m2", "property": "point defect", "of": {"defect": "Ga on Ge's site"}, "method": {"name": "r²SCAN supercell at one k-point, searched from several starting structures in PBEsol, corrected for its size, and set against HSE06's band edges, with the energies of the states that are stable or nearly so from a larger supercell of 96 atoms", "program": "VASP 6.6.1, with our DFT code for the band edges and the permittivity, and pydefect 0.10.1 for the correction", "known_error": "Twenty-four acceptors' levels were 0.26 eV from measured ones on average, and mostly too deep; formation energies were 0.5 eV off for Schottky and Frenkel pairs, nearly all in halides, and a like calculation of neutral oxygen vacancies was 0.8 eV off; those tests had no larger supercell, with which 21 acceptors' error fell from 0.22 to 0.16 eV."}, "notes": ["Charges from +1 to −1 were calculated, in a supercell of 48 atoms whose images lie 10.3 Å apart. There, at one mean-value k-point, away from Γ, VASP relaxed six defect structures with PBEsol, and then, with r²SCAN, the best at each charge that the defect held. A relaxation stops, often at its first step in the second functional, once it is predicted to gain under 4 meV more in the first or 8 meV in the second, and that gain is counted. One that runs out of steps may have up to 50 meV left. The size correction (after Kumagai and Oba) uses a static permittivity of 12.3.", "Only the nearest neighbours are listed, so longer bonds may be left out."], "structure": {"cell": {"a": 3.885, "c": 5.493}, "sites": [["Ge", "1a", 0, 0, 0], ["Si", "1c", 0.5, 0.5, 0.5], ["Si", "2g", 0, 0.5, 0.2549]], "relaxed_in": "r²SCAN", "starting_structure": "an ordered model of a disordered alloy, made by putting other elements into a structure from the Materials Project or the Crystallography Open Database and relaxing it with the learned potential PET-OMat"}, "values": {"host_band_gap_eV": 0.93, "stable_charges": [0, -1], "transition_levels": [{"charges": "0/-1", "above_valence_band_eV": 0.03, "below_conduction_band_eV": 0.9, "kind": "shallow acceptor"}], "formation_energy_with_fermi_level_at_valence_band_top_eV": {"0": 0.86, "-1": 0.89}, "formation_energy_with_fermi_level_in_mid_gap_eV": 0.43, "growth_for_these_energies": {"favours_the_defect": "most", "chemical_potentials_from_elements_at_0_K_eV": {"Ga": 0.0, "Ge": 0.0}, "in_equilibrium_with": ["the phases into which the crystal would decompose, in its place", "elemental Ga", "elemental Si"]}}, "ground_state": {"method": "r²SCAN", "program": "our DFT code", "energy_above_hull_meV_per_atom": 8, "magnetic_order": "none"}, "notes_on_the_results": {"notes": ["Aligned by the mean electrostatic potential, HSE06's valence-band top lies 0.23 eV below r²SCAN's, and its conduction-band bottom 0.12 eV above r²SCAN's, whose gap is 0.57 eV with the supercell's settings. Unless it is said below, a deep level stays put while those edges move, so its depth changes by that edge's shift.", "With r²SCAN, VASP also relaxed the states that are stable or nearly so in a larger supercell, of 96 atoms whose images lie 13.5 Å apart, and corrected them likewise. That changed their energies by −0.02 eV at −1. The results include those changes, while the structures and any other state's energy are the first cell's. Counting from the valence-band top, the first cell alone gave (0/−1) shallow, about 0.027 eV from the valence-band top by a hydrogen-like model.", "The level (0/−1) is shallow: no deeper state of its hole was found by a search that began in PBEsol, and a hydrogen-like model with a calculated band mass of 0.31 free-electron masses binds it by roughly 0.027 eV.", "At a charge of −1, it has 4 Si at 2.39 Å, where Ge had 4 Si at 2.39 Å.", "These energies put the crystal 8 meV per atom above its competing phases of other formulas, which is within the functional's error, so it is taken as level with them, which narrows the chemical potentials' range or fixes them.", "With the Fermi level less than 0.03 eV below the conduction-band bottom its energy is below zero, so it would form until it had pushed the Fermi level back.", "The remaining notes are on the crystal's structure and ground state.", "At its size, the gap in r²SCAN is typically 20 to 40% too narrow, by our tests, and can be under half the real one."]}, "run_times": {"this_property": ["Our DFT code, r²SCAN single point (4 atoms, 108 k-points): 3 s on 4 vCPUs (AMD EPYC).", "Our DFT code, HSE06 single point with band energies (4 atoms, 245 k-points, bands at 4 k-points): 32 s on 16 vCPUs (AMD EPYC).", "Our DFT code, r²SCAN single point with band energies (4 atoms, 216 k-points, bands at 4 k-points): 5 s on 4 vCPUs (AMD EPYC).", "Our DFT code, r²SCAN DFPT Γ-point phonons, permittivity and Born charges with their ground state (4 atoms, 256 k-points, 1,372-point k-mesh for the density and further k-points of its own for the field's response): 28 s on 4 vCPUs (AMD EPYC).", "pydefect, finite-size charge corrections, 6 runs: 2 s each on 4 vCPUs (AMD EPYC), summing to 12 s.", "Its runs, timed or not, include those on the perfect crystal, and any on an element, but not those behind its hull of competing phases."]}}